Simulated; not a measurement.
{"formula": "Eu3(BO3)2", "space_group": "C2/c", "property": "magnetocrystalline anisotropy and orbital moments", "method": {"name": "r²SCAN with spin–orbit coupling, in the projected form, by second variation, and then self-consistently, without the spins' canting", "program": "dft", "known_error": "On insulators of Gd and Eu in our tests, the results that passed our checks missed the measured anisotropy by up to 0.4 meV for each such atom. r²SCAN has no unique form for spins that can tilt. On 60 random magnets with small cells, in the DFT code but with older PAW data and coarser k-meshes, the spin–orbit part in its multicollinear form, which we trust less, differed from the projected form's by a median of 21%, and had the other sign for 6."}, "notes": ["A half-filled f shell has next to no orbital moment, so its own anisotropy is small. In our tests on gadolinium and on compounds of it and of europium, the results that passed our checks missed the measured anisotropy by up to 0.4 meV for each such atom in insulators, in r²SCAN, and by up to 1.8 in metals, in PBEsol. Semilocal functionals put europium's filled f levels too high, so where they come near the Fermi level the miss can be larger. In our tests on its compounds they mostly came so near that no result passed them.", "An element's sites are numbered as they come in the structure.", "The remaining notes are on the crystal's structure and ground state.", "r²SCAN can make the volume of a compound of divalent Eu 5% too small.", "r²SCAN puts europium's filled 4f states too high, so the real gap may be much wider than r²SCAN's.", "r²SCAN can choose the wrong magnetic order, or give one to a crystal that really has none."], "caution": "Some of these results are doubtful; see the notes after them.", "values": {"anisotropy_constant_MJ_per_m3": 0.71, "anisotropy_energy_meV_per_magnetic_atom": 0.22, "easy_axis": "[1 0 −0.19]", "hard_axis": "[0.20 0 1]", "direction_is_clear_of_the_known_error": false, "spin_magnetisation_T": 1.65, "orbital_moments_μB": {"spins along [1 0 −0.19]": {"Eu2": -0.044, "Eu1": -0.049}, "spins along b": {"Eu2": -0.047, "Eu1": -0.028}}}, "structure": {"cell": {"a": 9.663, "b": 9.057, "c": 6.851, "beta": 99.03}, "sites": [["Eu", "4e", 0, 0.1155, 0.25], ["Eu", "8f", 0.187, 0.4381, 0.0669], ["B", "8f", 0.1375, 0.2432, 0.6261], ["O", "8f", 0.0461, 0.3267, 0.4952], ["O", "8f", 0.1374, 0.0905, 0.6127], ["O", "8f", 0.2353, 0.3124, 0.7663]], "relaxed_in": "r²SCAN", "starting_structure": "a measured one from the Crystallography Open Database"}, "ground_state": {"method": "r²SCAN", "program": "dft", "energy_above_hull_meV_per_atom": 2, "magnetic_order": "ferromagnetic"}, "notes_on_the_results": {"notes": ["Spin–orbit coupling is added to the collinear state by second variation, and then self-consistently. In r²SCAN the spin moments within atomic spheres are Eu2 6.70, Eu1 6.75 μB. Without spin–orbit coupling, and on a rough k-mesh, the gap is about 0.6 eV. With the coupling, the narrowest in the self-consistent runs is 0.39 eV.", "The easiest direction comes out as [1 0 −0.19]. Spins along b cost 0.220 meV per magnetic atom more, and along [0.20 0 1], the hardest, 0.977. The barrier between the first two is K = 0.71 MJ/m³. K is less than semilocal functionals can miss by for half-filled f shells, so which direction is easier isn't settled.", "In meV per magnetic atom, the energy along b less that along [1 0 −0.19] is made of +0.154 from spin–orbit coupling in second variation, +0.026 from making it self-consistent and +0.039 from the dipolar fields between the atoms (without a sample's shape). Half the change in each element's spin–orbit energy is Eu +0.141, B +0.000, O +0.004. That splits what two elements cause together equally between them, and would add up to the first part if second order were exact.", "Orbital moments are means over a site's atoms, projected on orthogonalised (Löwdin) atomic orbitals, in second variation, and positive where parallel to the atom's spin.", "The anisotropy field 2|K|/M would be 1.08 T and the hardness 0.57, but no field, magnetic hardness or energy product is given as a value, since K's sign isn't settled.", "The dipolar part is summed over the spin density of the run without spin–orbit coupling. It leaves out each atom's field on itself, taking an atom to be all the points that lie nearest to it. With touching spheres as the atoms, it would be +0.042 meV per magnetic atom, in place of +0.039.", "In its projected form, r²SCAN sees the spin density only along the direction that is being tested, so a tilt of the spins away from that direction has no exchange field. Symmetry lets the spins cant when they lie along some of these directions. The projected form leaves out the energy of that canting, which can exceed the whole anisotropy, and reverse its sign. Second variation in the multicollinear form, which includes canting but can also give an ion a false anisotropy, above all one of spin ½, would make the whole energy along b less that along [1 0 −0.19] +0.197 meV per magnetic atom, in place of +0.220.", "The finest k-mesh has 288 points, with a smearing of 0.05 eV. The directions are compared by their free energies at that smearing. The PAW data and the cutoff, of 594 eV, are the defaults of the DFT code.", "The anisotropy is for 0 K, and includes the dipolar energy. We haven't tested the orbital moments against measurements. The anisotropy belongs to the distorted crystal, and can be quite different in space group R-3c, with which the relaxation began.", "The remaining notes are on the crystal's structure and ground state.", "The crystal's relaxation began in space group R-3c with 22 atoms in the primitive cell, and didn't keep that symmetry.", "One compound that might be among its lowest competing phases, Eu₁₂O₃(BO₃)₈ (structure by analogy, space group P-62m, with 47 atoms in its primitive cell), went uncalculated, so the energy above the hull may be too low.", "Going by its formulas, the lowest mixture of competing phases holds more trivalent Eu than the crystal does. r²SCAN binds that ion too weakly, and so puts the crystal too low against that mixture."]}, "run_times": {"this_property": ["r²SCAN single point (44 atoms, 36 k-points, spin-polarised): 11 s on 60 vCPUs (Intel Xeon).", "NumPy and SciPy, dipolar sum over the spin density: 9 s on 60 vCPUs (Intel Xeon).", "r²SCAN single point with force-theorem magnetic anisotropy, continued from the converged state (44 atoms, 36 k-points, 288-point k-mesh for the non-self-consistent bands, spin-polarised): 3.2 min on 60 vCPUs (Intel Xeon).", "r²SCAN+SOC single point, 4 runs (44 atoms, 288 k-points, non-collinear): 2.2 to 4.2 min each on 60 vCPUs (Intel Xeon), summing to 13 min.", "r²SCAN single point with force-theorem magnetic anisotropy (44 atoms, 36 k-points, 288-point k-mesh for the non-self-consistent bands, spin-polarised): 5.2 min on 60 vCPUs (Intel Xeon).", "Together these used 22 vCPU-hours."]}}